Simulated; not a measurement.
{"series": "Permittivity and gap: perovskite SrMO₃ with 1 Ge for M in 8 formula units, stress-free", "what_changes": "M", "about": "These values are gathered from the members' own records, and the series may have further members that aren't given here. A pair of members is compared in the methods that have both. The methods disagree on it if two put it in opposite orders, each by more than any stated margin, and it's otherwise too close to tell if one is within that margin. Signs are counted likewise. A percentage is null where the mean size is within the margin. Agreement between methods doesn't show that they're right.", "quantities": [{"quantity": "1000 over the mean static permittivity", "methods_and_checks": [{"for": ["Hf", "Zr"], "about": "DFT in VASP at 0 K, in small ordered cells, from structures that the learned potential PET-MAD proposed. Each functional has its own relaxations. A ferroelectric cell's permittivity is that of one frozen domain. So a dopant or strain that makes it more polar can lower it here, and yet raise it at room temperature, by bringing the Curie point nearer. No such permittivity has a check against measurements. Of the checks against measurements that bear on such cells, r²SCAN+rVV10 passed 2 and missed 1, as the members' records say. It missed the check of changes with doping and alloying. A doped cell is one arrangement in one shape of cell, either of which can decide the sign of a change."}, {"for": ["Ti"], "about": "DFT in VASP at 0 K, in small ordered cells, from structures that the learned potential PET-MAD proposed. Each functional has its own relaxations. A ferroelectric cell's permittivity is that of one frozen domain. So a dopant or strain that makes it more polar can lower it here, and yet raise it at room temperature, by bringing the Curie point nearer. No such permittivity has a check against measurements. Of the checks against measurements that bear on such cells, r²SCAN+rVV10 passed 2 and missed 3, as the members' records say. It missed the check of changes with doping and alloying. A doped cell is one arrangement in one shape of cell, either of which can decide the sign of a change. Undoped SrTiO₃ is slightly ferroelectric here in r²SCAN+rVV10 and PBEsol, but not in the LDA, so a change that undoes this can raise its permittivity. The real crystal isn't polar even when cold, because of its ions' quantum motion, which is left out here."}], "members": [{"member": "Hf", "note": "Its own record lists a doubt.", "r²SCAN+rVV10": 32.2, "PBEsol": 30.4, "LDA": 32.5}, {"member": "Ti", "note": "By formal charges, its ions' shifts give a polarisation in µC/cm² of 0 in r²SCAN+rVV10, 2.7 in PBEsol and 0 in the LDA. Its own record lists a doubt.", "r²SCAN+rVV10": 2.0, "PBEsol": 0.8, "LDA": 4.0}, {"member": "Zr", "r²SCAN+rVV10": 26.3, "PBEsol": 24.7, "LDA": 27.5}], "agreement": {"margin": 0.5, "all methods": {"on_each_member's_sign": {"agree": 3, "disagree": 0}, "on_each_pair's_order": {"agree": 3, "disagree": 0}}, "PBEsol against r²SCAN+rVV10": {"on_each_member's_sign": {"agree": 3, "disagree": 0}, "on_each_pair's_order": {"agree": 3, "disagree": 0}, "mean_difference": -1.53, "mean_absolute_difference_as_percent_of_the_mean_size": 7.6, "mean_absolute_difference_in_changes_between_members_as_percent_of_their_mean_size": 2.0}, "LDA against r²SCAN+rVV10": {"on_each_member's_sign": {"agree": 3, "disagree": 0}, "on_each_pair's_order": {"agree": 3, "disagree": 0}, "mean_difference": 1.17, "mean_absolute_difference_as_percent_of_the_mean_size": 5.8, "mean_absolute_difference_in_changes_between_members_as_percent_of_their_mean_size": 5.6}}}, {"quantity": "the permittivity between fields of ±1 MV/cm along the most polarisable axis", "methods_and_checks": [{"for": ["Hf", "Zr"], "about": "DFT in VASP at 0 K, in small ordered cells, from structures that the learned potential PET-MAD proposed. Each functional has its own relaxations. For such cells it has no check against measurements. A doped cell is one arrangement in one shape of cell, either of which can decide the sign of a change."}, {"for": ["Ti"], "about": "DFT in VASP at 0 K, in small ordered cells, from structures that the learned potential PET-MAD proposed. Each functional has its own relaxations. Of the checks against measurements that bear on such cells, r²SCAN+rVV10 passed none and missed 1, as the members' records say. A doped cell is one arrangement in one shape of cell, either of which can decide the sign of a change."}], "members": [{"member": "Hf", "note": "Its own record lists a doubt.", "r²SCAN+rVV10": 31.0, "PBEsol": 33.5, "LDA": 31.2}, {"member": "Ti", "note": "The field switches it in PBEsol. Its own record lists a doubt.", "r²SCAN+rVV10": 172.0, "PBEsol": 198.0, "LDA": 153.0}, {"member": "Zr", "r²SCAN+rVV10": 38.5, "PBEsol": 41.1, "LDA": 36.5}], "agreement": {"margin": 4.6, "all methods": {"on_each_member's_sign": {"agree": 3, "disagree": 0}, "on_each_pair's_order": {"agree": 3, "disagree": 0}}, "PBEsol against r²SCAN+rVV10": {"on_each_member's_sign": {"agree": 3, "disagree": 0}, "on_each_pair's_order": {"agree": 3, "disagree": 0}, "mean_difference": 10.4, "mean_absolute_difference_as_percent_of_the_mean_size": 12.9, "mean_absolute_difference_in_changes_between_members_as_percent_of_their_mean_size": 16.7}, "LDA against r²SCAN+rVV10": {"on_each_member's_sign": {"agree": 3, "disagree": 0}, "on_each_pair's_order": {"agree": 3, "disagree": 0}, "mean_difference": -6.93, "mean_absolute_difference_as_percent_of_the_mean_size": 8.8, "mean_absolute_difference_in_changes_between_members_as_percent_of_their_mean_size": 13.6}}}, {"quantity": "the gap, in eV", "methods_and_checks": ["DFT in VASP at 0 K, in small ordered cells, from structures that the learned potential PET-MAD proposed. Each functional has its own relaxations, but for the hybrids and any G₀W₀, which are on the r²SCAN+rVV10 structures. Of the checks against measurements that bear on such cells, HSE06 passed 1 and missed none, as the members' records say. A doped cell is one arrangement in one shape of cell, either of which can decide the sign of a change."], "members": [{"member": "Hf", "note": "Its own record lists a doubt.", "r²SCAN+rVV10": 4.76, "PBEsol": 3.96, "LDA": 4.17, "HSE06": 5.84, "dielectric-dependent hybrid": 6.35}, {"member": "Ti", "note": "Its own record lists a doubt.", "r²SCAN+rVV10": 2.36, "PBEsol": 2.02, "LDA": 2.03, "HSE06": 3.49, "dielectric-dependent hybrid": 3.46}, {"member": "Zr", "r²SCAN+rVV10": 4.31, "PBEsol": 3.78, "LDA": 3.83, "HSE06": 5.38, "dielectric-dependent hybrid": 5.81}], "agreement": {"margin": 0.02, "all methods": {"on_each_member's_sign": {"agree": 3, "disagree": 0}, "on_each_pair's_order": {"agree": 3, "disagree": 0}}, "PBEsol against r²SCAN+rVV10": {"on_each_member's_sign": {"agree": 3, "disagree": 0}, "on_each_pair's_order": {"agree": 3, "disagree": 0}, "mean_difference": -0.557, "mean_absolute_difference_as_percent_of_the_mean_size": 14.6, "mean_absolute_difference_in_changes_between_members_as_percent_of_their_mean_size": 19.2}, "LDA against r²SCAN+rVV10": {"on_each_member's_sign": {"agree": 3, "disagree": 0}, "on_each_pair's_order": {"agree": 3, "disagree": 0}, "mean_difference": -0.467, "mean_absolute_difference_as_percent_of_the_mean_size": 12.2, "mean_absolute_difference_in_changes_between_members_as_percent_of_their_mean_size": 10.8}, "HSE06 against r²SCAN+rVV10": {"on_each_member's_sign": {"agree": 3, "disagree": 0}, "on_each_pair's_order": {"agree": 3, "disagree": 0}, "mean_difference": 1.09, "mean_absolute_difference_as_percent_of_the_mean_size": 28.7, "mean_absolute_difference_in_changes_between_members_as_percent_of_their_mean_size": 2.5}, "dielectric-dependent hybrid against r²SCAN+rVV10": {"on_each_member's_sign": {"agree": 3, "disagree": 0}, "on_each_pair's_order": {"agree": 3, "disagree": 0}, "mean_difference": 1.4, "mean_absolute_difference_as_percent_of_the_mean_size": 36.7, "mean_absolute_difference_in_changes_between_members_as_percent_of_their_mean_size": 20.4}}}]}